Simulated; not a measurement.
{"formula": "Bi2W2O9", "space_group": "Pbcn", "property": "vacancy", "of": {"defect": "O vacancy", "site": ["O", "8d", 0.2498, 0.0121, 0.414], "charge": 0}, "method": {"name": "r²SCAN supercell, relaxed in a fixed cell", "program": "dft", "known_error": "In 25 pure metals the vacancy's energy was 0.3 eV from the measured one on average and up to 1.1 eV off, and O's in twelve oxides 0.8 eV and up to 1.9; no alloy or metallic compound was checked, and of magnetic compounds only two oxides, whose O vacancies were 0.3 and 0.9 eV too high."}, "notes": ["It is in a supercell of 208 atoms that repeats every 10.9 Å.", "In the compound the chemical potential of O is at most its element's, and wherever it is lower, the vacancy costs less by as much.", "Only the neutral defect was calculated, though in a crystal with a gap a charged one may cost less.", "An element's sites are numbered in the order in which the structure lists them.", "The values leave out spin–orbit coupling."], "values": {"formation_energy_with_its_atom_put_in_its_element_eV": 3.89, "the_same_with_no_atom_moved_eV": 4.23, "element_as": "O₂ molecules", "change_of_net_moment_muB": 0.0}, "structure": {"cell": {"a": 23.837, "b": 5.437, "c": 5.458}, "sites": [["Bi", "8d", 0.1963, 0.2282, 0.134], ["W", "8d", 0.0764, 0.2543, 0.6666], ["O", "4c", 0, 0.6911, 0.25], ["O", "8d", 0.0655, 0.0423, 0.4256], ["O", "8d", 0.0879, 0.4695, 0.9937], ["O", "8d", 0.1514, 0.1809, 0.7269], ["O", "8d", 0.2498, 0.0121, 0.414]], "relaxed_in": "r²SCAN", "starting_structure": "a measured one from the Crystallography Open Database"}, "ground_state": {"method": "r²SCAN", "program": "dft", "energy_above_hull_meV_per_atom": 0, "magnetic_order": "none"}, "notes_on_the_results": {"notes": ["Of the sites that DFT relaxed, the cheapest is O5.", "Relaxing moves the nearest atoms: 4 Bi by between 0.25 Å inwards and 0.16 Å outwards. The only distance that shortens by 0.4 Å or more, to under 3.6 Å, is Bi–Bi, from 3.73 to 3.28 Å.", "The crystal's gap in r²SCAN is 2.82 eV, and the vacancy leaves 2.0 electrons in it, about 1.4 eV above the valence band.", "A learned potential (PET-OMat) gave DFT its first guesses, and found no other low minimum by pushing the atoms around this vacancy. DFT also started from the undistorted crystal, and that gave the form that counts. Also relaxed: O5 from its first guess, 0.54 eV higher (its largest move is Bi's 0.49 Å, its shortest new contact is Bi–O at 2.86 Å and its highest filled level lies about 2.4 eV above the valence band); O2 from its first guess, 0.58 eV higher (its largest move is W's 0.51 Å and its highest filled level lies about 2.4 eV above the valence band); O4 from its first guess, 0.65 eV higher (its largest move is O's 1.56 Å, its shortest new contact is Bi–O at 2.92 Å and its highest filled level lies about 2.4 eV above the valence band); O2 from the undistorted crystal, 0.66 eV higher; O3, 0.69 eV higher; O4 from the undistorted crystal, 0.90 eV higher. A further site was relaxed only with that potential, which can't rule out O1.", "The remaining notes are on the crystal's structure and ground state.", "Without spin–orbit coupling, a wide gap in r²SCAN of an oxide of Bi is typically within about 10% of the measured edge of absorption."]}, "run_times": {"this_property": ["Choice of a supercell: 2 s on 16 vCPUs (Intel Xeon).", "The learned potential PET-OMat, relaxations of a supercell with a vacancy (207 atoms, 5 defect positions): 9.3 min on 16 vCPUs (Intel Xeon).", "r²SCAN relaxation in a fixed cell, 11 runs (3 k-points): from 2.6 min (208 atoms, 7 steps) to 7.2 min (207 atoms, 16 steps) on 16 vCPUs (AMD EPYC), summing to 54 min.", "r²SCAN single point, 24 runs: from 26 s (52 atoms, 48 k-points) to 5.2 min (207 atoms, 12 k-points) on 16 vCPUs (AMD EPYC), summing to 72 min.", "r²SCAN single point (52 atoms, 12 k-points): 30 s on 4 vCPUs (AMD EPYC).", "Together these used 36 vCPU-hours.", "Its runs, timed or not, include those on the perfect crystal, but not any shared ones behind its element's energy."]}}